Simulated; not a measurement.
{"formula": "C7H10Cl3NO4", "space_group": "P3_1", "property": "electric field gradients and quadrupole couplings", "method": {"name": "r²SCAN+rVV10", "program": "dft", "known_error": "In our tests on 74 crystals, 83 quadrupole couplings of various elements lay typically 10% from the measured ones, and within 25% four times in five, though small ones can be far off."}, "notes": ["The gradients are for atoms at rest. Vzz is the tensor's principal value of largest size. A coupling is the size of eQVzz/h, for the isotope's tabulated quadrupole moment Q (Stone, IAEA, INDC(NDS)-0833, 2021). A site's number counts its element's sites in the structure's order.", "Our tests had no ²H, and no ¹⁴N in a molecule. Where water or a CH₃, NH₃ or NH₄ group turns, a measured coupling is an average, and can be far smaller.", "The remaining notes are on the crystal's structure and ground state.", "In a crystal of molecules, the gap in r²SCAN+rVV10 was typically 35 to 45% narrower than by G₀W₀ in our tests."], "caution": "Some of these results are doubtful; see the notes after them.", "values": {"sites": {"C1": {"Vzz_1e21_V_per_m2": 1.47, "asymmetry": 0.72}, "C2": {"Vzz_1e21_V_per_m2": -3.33, "asymmetry": 0.01}, "C3": {"Vzz_1e21_V_per_m2": 4.02, "asymmetry": 0.2}, "C4": {"Vzz_1e21_V_per_m2": 1.0, "asymmetry": 0.76}, "C5": {"Vzz_1e21_V_per_m2": 2.96, "asymmetry": 0.39}, "C6": {"Vzz_1e21_V_per_m2": 3.33, "asymmetry": 0.29}, "C7": {"Vzz_1e21_V_per_m2": 3.7, "asymmetry": 0.74}, "H1": {"Vzz_1e21_V_per_m2": 2.75, "asymmetry": 0.02, "isotope": "2H", "quadrupole_coupling_size_MHz": 0.19, "highest_NQR_line_MHz": 0.143}, "H2": {"Vzz_1e21_V_per_m2": 2.79, "asymmetry": 0.01, "isotope": "2H", "quadrupole_coupling_size_MHz": 0.193, "highest_NQR_line_MHz": 0.145}, "H3": {"Vzz_1e21_V_per_m2": 2.75, "asymmetry": 0.07, "isotope": "2H", "quadrupole_coupling_size_MHz": 0.19, "highest_NQR_line_MHz": 0.146}, "H4": {"Vzz_1e21_V_per_m2": 2.77, "asymmetry": 0.07, "isotope": "2H", "quadrupole_coupling_size_MHz": 0.191, "highest_NQR_line_MHz": 0.147}, "H5": {"Vzz_1e21_V_per_m2": 2.73, "asymmetry": 0.01, "isotope": "2H", "quadrupole_coupling_size_MHz": 0.189, "highest_NQR_line_MHz": 0.142}, "H6": {"Vzz_1e21_V_per_m2": 2.77, "asymmetry": 0.01, "isotope": "2H", "quadrupole_coupling_size_MHz": 0.192, "highest_NQR_line_MHz": 0.144}, "H7": {"Vzz_1e21_V_per_m2": 2.29, "asymmetry": 0.14, "isotope": "2H", "quadrupole_coupling_size_MHz": 0.158, "highest_NQR_line_MHz": 0.124}, "H8": {"Vzz_1e21_V_per_m2": 2.7, "asymmetry": 0.06, "isotope": "2H", "quadrupole_coupling_size_MHz": 0.186, "highest_NQR_line_MHz": 0.143}, "H9": {"Vzz_1e21_V_per_m2": 2.81, "asymmetry": 0.04, "isotope": "2H", "quadrupole_coupling_size_MHz": 0.194, "highest_NQR_line_MHz": 0.147}, "H10": {"Vzz_1e21_V_per_m2": 2.5, "asymmetry": 0.03, "isotope": "2H", "quadrupole_coupling_size_MHz": 0.173, "highest_NQR_line_MHz": 0.131}, "O1": {"Vzz_1e21_V_per_m2": 12.5, "asymmetry": 0.33, "isotope": "17O", "quadrupole_coupling_size_MHz": 7.71, "highest_NQR_line_MHz": 2.27}, "O2": {"Vzz_1e21_V_per_m2": -12.8, "asymmetry": 0.6, "isotope": "17O", "quadrupole_coupling_size_MHz": 7.93, "highest_NQR_line_MHz": 2.24}, "O3": {"Vzz_1e21_V_per_m2": -12.5, "asymmetry": 0.55, "isotope": "17O", "quadrupole_coupling_size_MHz": 7.71, "highest_NQR_line_MHz": 2.2}, "O4": {"Vzz_1e21_V_per_m2": -14.7, "asymmetry": 0.04, "isotope": "17O", "quadrupole_coupling_size_MHz": 9.12, "highest_NQR_line_MHz": 2.73}, "N": {"Vzz_1e21_V_per_m2": 2.78, "asymmetry": 0.85, "isotope": "14N", "quadrupole_coupling_size_MHz": 1.38, "highest_NQR_line_MHz": 1.32}, "Cl1": {"Vzz_1e21_V_per_m2": 38.7, "asymmetry": 0.05, "Vzz_axis": "towards a neighbouring C", "isotope": "35Cl", "quadrupole_coupling_size_MHz": 76.4, "highest_NQR_line_MHz": 38.2}, "Cl2": {"Vzz_1e21_V_per_m2": 38.7, "asymmetry": 0.0, "Vzz_axis": "towards a neighbouring C", "isotope": "35Cl", "quadrupole_coupling_size_MHz": 76.4, "highest_NQR_line_MHz": 38.2}, "Cl3": {"Vzz_1e21_V_per_m2": 38.1, "asymmetry": 0.05, "Vzz_axis": "towards a neighbouring C", "isotope": "35Cl", "quadrupole_coupling_size_MHz": 75.3, "highest_NQR_line_MHz": 37.7}}}, "structure": {"cell": {"a": 9.617, "c": 9.944}, "sites": [["C", "3a", 0.0194, 0.2444, 0], ["C", "3a", 0.0454, 0.305, 0.514], ["C", "3a", 0.0579, 0.5083, 0.9503], ["C", "3a", 0.1359, 0.4237, 0.0222], ["C", "3a", 0.3655, 0.1387, 0.2169], ["C", "3a", 0.3783, 0.1447, 0.6696], ["C", "3a", 0.4332, 0.1953, 0.8131], ["H", "3a", 0.0379, 0.2052, 0.9022], ["H", "3a", 0.029, 0.169, 0.0767], ["H", "3a", 0.062, 0.6066, 1.0074], ["H", "3a", 0.1073, 0.5517, 0.8508], ["H", "3a", 0.1479, 0.4514, 0.1295], ["H", "3a", 0.206, 0.7448, 0.649], ["H", "3a", 0.3526, 0.2306, 0.9792], ["H", "3a", 0.3678, 0.2386, 0.6175], ["H", "3a", 0.4979, 0.1416, 0.4983], ["H", "3a", 0.6136, 0.1903, 0.6349], ["O", "3a", 0.3313, 0.2235, 0.8788], ["O", "3a", 0.3671, 0.2357, 0.1332], ["O", "3a", 0.4406, 0.1691, 0.3244], ["O", "3a", 0.553, 0.2014, 0.8599], ["N", "3a", 0.4981, 0.1165, 0.5987], ["Cl", "3a", 0.0852, 0.1779, 0.4105], ["Cl", "3a", 0.1002, 0.4867, 0.4254], ["Cl", "3a", 0.1632, 0.3495, 0.6622]], "relaxed_in": "r²SCAN+rVV10", "starting_structure": "a measured one from the Crystallography Open Database"}, "ground_state": {"method": "r²SCAN+rVV10", "program": "dft", "energy_above_hull_meV_per_atom": 226, "magnetic_order": "none"}, "notes_on_the_results": {"notes": ["By Löwdin's projections, Cl1's p orbital along the axis of Vzz holds 1.24 electrons, and the two across it 1.94 each on average; Cl2's p orbital along the axis of Vzz holds 1.23 electrons, and the two across it 1.94 each on average; Cl3's p orbital along the axis of Vzz holds 1.24 electrons, and the two across it 1.94 each on average. These counts move charge from anions to cations, so they compare only between sites with like neighbours, and to about 0.03 electron. In our tests such counts followed large changes of a gradient, but not always those of about 10%.", "Where the asymmetry is near 1, Vzz's sign and axis say little."]}, "run_times": {"this_property": ["r²SCAN+rVV10 single point with electric field gradients (75 atoms, 4×4×4 k-mesh): 40 s on 16 vCPUs (Intel Xeon).", "r²SCAN+rVV10 single point (75 atoms, 4×4×4 k-mesh): 50 s on 16 vCPUs (Intel Xeon).", "Together these used 24 vCPU-minutes."]}}